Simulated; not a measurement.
{"material": "amorphous W₅₀B₂₆Ta₂₄", "nominal_atomic_percent": {"B": 26.0, "Ta": 24.0, "W": 50.0}, "how_its_cells_were_made": "The learned potential PET-MAD-S 1.6 cooled 6 melts of about 100 atoms (starting temperature 4500 K) at 120 K/ps, with its pressure corrected to DFT's, to 45% of their starting temperature, and then to 300 K in a few ps. VASP, in r²SCAN at one k-point, without spin, then relaxed each glass's atoms and volume at 0 K. So fast a quench leaves more disorder than a real glass has, and the composition may really crystallise or unmix.", "cell": "Number 5 of 6. One cell's values scatter about the glass's.", "atoms_in_the_cell": {"B": 26, "Ta": 24, "W": 50}, "structure": {"method": "A learned potential's quench, relaxed in r²SCAN by VASP.", "cubic_cell_side_angstrom": 11.219, "positions_angstrom": {"B": [[2.08, 2.79, 1.81], [0.86, 8.66, 5.75], [4.04, 4.73, 4.06], [5.34, 10.09, 6.81], [8.8, 8.35, 10.6], [0.21, 9.18, 4.17], [1.8, 8.44, 8.54], [9.74, 5.51, 7.31], [3.56, 0.81, 4.73], [11.0, 10.82, 9.18], [9.64, 2.18, 7.8], [7.46, 5.44, 4.45], [10.9, 5.46, 3.06], [3.64, 8.98, 2.89], [1.65, 0.69, 5.73], [9.62, 7.25, 7.35], [5.45, 1.73, 10.12], [0.83, 2.22, 5.24], [3.23, 7.91, 1.51], [8.89, 1.04, 3.83], [4.53, 0.13, 10.25], [2.49, 11.17, 1.34], [2.68, 5.44, 10.69], [5.83, 1.37, 2.27], [8.34, 3.95, 4.95], [5.59, 5.15, 0.4]], "Ta": [[10.65, 9.88, 0.33], [5.45, 6.69, 5.09], [0.57, 6.82, 7.25], [1.78, 1.18, 3.42], [1.73, 3.04, 10.61], [0.87, 1.61, 7.81], [7.46, 6.59, 0.67], [3.54, 4.47, 1.49], [3.11, 2.79, 5.96], [5.01, 5.12, 7.5], [11.08, 3.84, 1.35], [5.7, 7.97, 7.77], [6.38, 3.12, 0.81], [1.46, 6.29, 1.63], [5.9, 5.38, 2.7], [3.81, 9.54, 8.97], [6.37, 0.05, 0.47], [1.48, 9.32, 2.1], [0.26, 4.16, 6.21], [7.78, 2.07, 9.55], [1.83, 11.02, 10.25], [10.45, 1.55, 10.18], [7.49, 9.96, 5.92], [8.91, 1.58, 1.36]], "W": [[10.53, 3.95, 8.77], [1.7, 4.18, 3.69], [1.03, 10.1, 7.31], [6.69, 5.11, 9.58], [10.66, 0.37, 5.33], [3.38, 6.84, 3.47], [8.95, 4.23, 10.92], [9.67, 5.81, 4.99], [8.73, 4.82, 2.48], [7.69, 7.66, 3.85], [8.19, 8.73, 8.24], [0.91, 6.9, 4.42], [2.87, 5.51, 5.94], [10.28, 10.73, 2.95], [5.65, 2.49, 7.79], [8.24, 9.35, 1.45], [6.17, 11.18, 8.56], [4.54, 6.96, 11.13], [8.61, 10.62, 10.1], [7.15, 10.91, 3.34], [3.47, 0.07, 6.87], [6.0, 3.86, 5.32], [8.96, 6.39, 9.3], [7.27, 2.59, 3.43], [0.58, 1.1, 1.19], [4.33, 11.07, 2.85], [4.4, 3.96, 10.09], [9.46, 11.16, 7.63], [8.06, 3.95, 7.52], [5.0, 9.27, 4.78], [10.81, 8.57, 9.21], [3.81, 1.56, 0.75], [2.3, 9.92, 4.62], [8.17, 1.75, 5.95], [3.96, 9.76, 0.51], [2.17, 4.29, 8.27], [5.75, 8.55, 2.15], [3.46, 1.62, 8.95], [5.66, 0.89, 5.43], [4.35, 2.62, 3.39], [3.22, 6.65, 8.78], [10.24, 6.89, 0.51], [1.87, 7.98, 10.77], [6.47, 8.7, 10.43], [10.17, 2.87, 3.91], [2.98, 8.12, 6.48], [9.88, 8.66, 5.76], [7.63, 6.47, 6.61], [0.58, 5.79, 10.03], [10.11, 7.84, 2.89]]}}, "density": {"method": "The volume that VASP's r²SCAN gave after the learned potential's quench.", "known_error": "Against 31 measured amorphous metals it was 3% high on average, and its root-mean-square error in a change was 9%.", "g_per_cm3": 16.2}, "resistivity": {"method": "Calculated by the Kubo–Greenwood formula, in r²SCAN without spin, by our plane-wave PAW DFT code, at 500 eV on a shifted 3×3×3 mesh. The formula's delta function is broadened to a half-width of 0.1 eV at 1/e of its height. The conductivity is averaged over the axes. The structure is VASP's relaxed one, with no thermal motion, so the temperature enters only by the Fermi function. Spin–orbit coupling, localisation beyond the cell, and a real sample's impurities, voids and surfaces are left out.", "known_error": "It narrowly missed our bar on 93 measured amorphous metals with under 40% of Mn, Fe and Co. It was about 10% low on average, and the root-mean-square error of the logarithm was 26% (32% among films), against 53% for one constant. By a split made afterwards, the 71 that are based on transition metals give 21% against 28%, with 83% of clearly different pairs in the right order, where our bar is 85%. All ten that measure over 300 µΩ cm came out at 0.4 to 0.7 of that. Only one of the 93 held nitrogen, and none was a boride or phosphide of an early transition metal.", "cautions": ["Some of these results are doubtful; see the notes after them."], "at_300_k_microohm_cm": 199.0, "at_other_broadenings_microohm_cm": {"0.05 eV": 233.0, "0.2 eV": 183.0, "0.4 eV": 165.0}, "notes_on_the_results": {"cautions": ["In this cell, the program found no broadening at which the conductivity is level at 300 K.", "Among the checked alloys that were calculated at 100 to 200 µΩ cm, one constant did as well as this method (22%), so a small difference from another such alloy may not be real."]}}, "density_of_states": {"method": "Our sums over the same levels, in r²SCAN without spin, by our plane-wave PAW DFT code, each broadened by exp(−x²/s²) with s = 0.15 eV, and counting both spins.", "known_error": "It wasn't checked against measurements. A measured Sommerfeld coefficient is larger than the bare one, by the electrons' coupling to vibrations and spins.", "at_the_fermi_level_per_ev_and_atom": 0.44}, "run_times": ["r²SCAN ground state and Kubo–Greenwood sums in our DFT code (100 atoms): 173 s on 16 vCPUs (AMD EPYC)."]}